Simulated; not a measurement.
{"series": "Decomposition of AlCl(L)2 in the gas", "what_changes": "the ligand L", "about": "These values are gathered from the members' own records, and the series may have further members that aren't given here. A pair of members is compared in the methods that have both. The methods disagree on it if two put it in opposite orders, each by more than any stated margin, and it's otherwise too close to tell if one is within that margin. Signs are counted likewise. A percentage is null where the mean size is within the margin. Agreement between methods doesn't show that they're right.", "quantities": [{"quantity": "log10 of the forward rate per second of the first step of decomposition, or of a ceiling on it, at 300 °C", "methods_and_checks": ["Single points in Gaussian bases in the DFT code, on PBE0-D3(BJ) structures, for the single steps that a search with the learned potential OrbMol-v2 found likeliest. Saddles have transition-state theory's rates, and bonds that break without one a ceiling, from rejoining at every collision. The rates are for 10 Pa of the vapour in 100 Pa of N2, and are forward ones alone, so less is lost where the products rejoin. Surfaces, chains and routes of several steps aren't counted, and can be far faster. Against 5 measured rates of silanes' and aluminium alkyls' eliminations at high pressure, the rates were off by a mean factor of 18.1 in ωB97M-V, 19.8 in PBE0-D3(BJ) and 86.0 in r²SCAN-D4. As free-energy barriers, in ωB97M-V, 8 differences between them of over 0.2 eV (0.68 on average) were 29% off, and 100% had the right sign. So ωB97M-V missed our pass mark (tenfold, with differences under 50% off and 85% right in sign). No transition metal's rate was checked, nor the slowing at low pressure."], "members": [{"member": "Al(C2H5)2Cl", "note": "In ωB97M-V at 300 °C the fastest is Al(C2H5)2Cl → AlH(C2H5)Cl + C2H4, which has the rate of its saddle. It's for single molecules, with no oligomer counted.", "ωB97M-V": -0.1, "PBE0-D3(BJ)": 0.5, "r²SCAN-D4": 1.6, "ωB97M(2)": -0.6, "CCSD(T)": -0.4}, {"member": "Al(CH3)2Cl", "note": "In ωB97M-V at 300 °C the fastest is Al(CH3)2Cl → Al(CH3)Cl + CH3, which has only a ceiling. Each channel is weighted by the share of the formula units that are in its reactant. Its own record has doubts.", "ωB97M-V": -14.7, "PBE0-D3(BJ)": -12.7, "r²SCAN-D4": -11.5, "ωB97M(2)": -14.4, "CCSD(T)": -13.8}, {"member": "Al(CH3CH(CH2)CH3)2Cl", "note": "In ωB97M-V at 300 °C the fastest is Al(CH3CH(CH2)CH3)2Cl → AlH(CH3CH(CH2)CH3)Cl + CH3C(CH2)CH3, which has the rate of its saddle. It's for single molecules, with no oligomer counted.", "ωB97M-V": 2.3, "PBE0-D3(BJ)": 3.0, "r²SCAN-D4": 4.2, "ωB97M(2)": 2.0, "CCSD(T)": 1.9}, {"member": "Al(N(CH3)2)2Cl", "note": "In ωB97M-V at 300 °C the fastest is Al(N(CH3)2)2Cl → AlH(N(CH3)2)Cl + CH3NCH2, which has the rate of its saddle. It's for single molecules, with no oligomer counted.", "ωB97M-V": -2.7, "PBE0-D3(BJ)": -2.1, "r²SCAN-D4": -1.2, "ωB97M(2)": -3.1, "CCSD(T)": -3.0}, {"member": "AlBr2Cl", "note": "In ωB97M-V at 300 °C the fastest is AlBr2Cl → AlBrCl + Br, which has only a ceiling. It's for single molecules, with no oligomer counted.", "ωB97M-V": -23.3, "PBE0-D3(BJ)": -22.6, "r²SCAN-D4": -22.9, "ωB97M(2)": -23.6, "CCSD(T)": -23.7}, {"member": "AlClF2", "note": "In ωB97M-V at 300 °C the fastest is AlClF2 → AlF2 + Cl, which has only a ceiling. It's for single molecules, with no oligomer counted.", "ωB97M-V": -31.0, "PBE0-D3(BJ)": -29.3, "r²SCAN-D4": -29.8, "ωB97M(2)": -29.8, "CCSD(T)": -30.2}, {"member": "AlH2Cl", "note": "In ωB97M-V at 300 °C the fastest is AlH2Cl → AlH + HCl, which has the rate of its saddle. It's for single molecules, with no oligomer counted. Its own record has doubts.", "ωB97M-V": -15.7, "PBE0-D3(BJ)": -14.1, "r²SCAN-D4": -14.9, "ωB97M(2)": -16.3, "CCSD(T)": -15.8}], "agreement": {"margin": 0.5, "all methods": {"on_each_member's_sign": {"agree": 6, "disagree": 1}, "on_each_pair's_order": {"agree": 21, "disagree": 0}}, "PBE0-D3(BJ) against ωB97M-V": {"on_each_member's_sign": {"agree": 6, "disagree": 0, "too_close_to_tell": 1}, "on_each_pair's_order": {"agree": 21, "disagree": 0}, "mean_difference": 1.13, "mean_absolute_difference_as_percent_of_the_mean_size": 8.8, "mean_absolute_difference_in_changes_between_members_as_percent_of_their_mean_size": 4.6}, "r²SCAN-D4 against ωB97M-V": {"on_each_member's_sign": {"agree": 6, "disagree": 0, "too_close_to_tell": 1}, "on_each_pair's_order": {"agree": 21, "disagree": 0}, "mean_difference": 1.53, "mean_absolute_difference_as_percent_of_the_mean_size": 11.9, "mean_absolute_difference_in_changes_between_members_as_percent_of_their_mean_size": 7.0}, "ωB97M(2) against ωB97M-V": {"on_each_member's_sign": {"agree": 6, "disagree": 0, "too_close_to_tell": 1}, "on_each_pair's_order": {"agree": 21, "disagree": 0}, "mean_difference": -0.0857, "mean_absolute_difference_as_percent_of_the_mean_size": 4.0, "mean_absolute_difference_in_changes_between_members_as_percent_of_their_mean_size": 4.5}, "CCSD(T) against ωB97M-V": {"on_each_member's_sign": {"agree": 6, "disagree": 0, "too_close_to_tell": 1}, "on_each_pair's_order": {"agree": 21, "disagree": 0}, "mean_difference": 0.0286, "mean_absolute_difference_as_percent_of_the_mean_size": 3.6, "mean_absolute_difference_in_changes_between_members_as_percent_of_their_mean_size": 4.1}}}]}